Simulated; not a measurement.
{"material": "amorphous SiO₂/largely crystalline HfO₂ with an oxide layer of 50% Ce and 50% Gd", "family": "dipole layers between amorphous silica and largely crystalline hafnia", "design": {"dopant": "Ce", "codopant": "Gd", "share": 50}, "added_cations_1e14_per_cm2": {"Ce": 3.63, "Gd": 3.63}, "method": "Learned potentials made this structure. NEP89 quenched the two films, and PET-MAD relaxed them, and then, with every mass set to 25 u, melted the middle of the stack at 5000 K, held it at 3200 K for 4.5 ps, cooled it to 1400 K in 9 ps and then to 100 K, and relaxed it. r²SCAN in VASP at 420 eV (PAW, Γ point, dipole correction) then relaxed it for up to 12 steps, towards 0.12 eV/Å. Atoms tagged 0 stayed where the potentials put them, and those tagged 2 moved as one body. A threshold shift is the vacuum step of a blank, which is the same stack with a layer of HfO₂, less this stack's. The learned potential is poor for open 4f shells, so it melted Y in place of Gd, and only the DFT relaxation tells the two apart. There Gd is trivalent, with its 4f electrons held in the core, so their levels are left out of the gap. Our DFT code has no PAW file of Eu, Gd or Yb with 4f in the core, so VASP calculated these cells. The undoped ones are our DFT code's.", "check_against_measurements": "This method missed its check: for six elements, differences between mean shifts were 0.32 V off, where 0.25 was allowed and predicting no change gives 0.44. That supports a large change's direction, and not its size. The other quantities are unchecked. No measured shift was compared for Ce. Measured with Gd alone, in other stacks: about −0.35 V from a cap of unknown dose, though +0.11 V without the gate's silicon overlayer (Caraveo-Frescas et al., Applied Physics Letters, 2012).", "limits": "There is no silicon channel, gate metal or fixed charge, and the layer was put at the interface by hand. The potentials have no explicit long-range electrostatics. PET-MAD's energies favour large dipoles more than r²SCAN's do, so it probably exaggerates differences between layers. The slab's free faces can set its gap. The melt's height is fixed by an assumed volume for each oxide, which the added thickness mostly repeats.", "note": "This is one small glass. Its step scatters from glass to glass by 0.6 to 1.2 V, depending on the layer, so only the mean of many is a prediction. A state's shares are of its weight inside VASP's PAW spheres, and another division would give other shares.", "zero_of_the_shifts": "The blank only adds HfO₂ to HfO₂, which should shift nothing, yet its vacuum step lies 0.26 ± 0.05 V from that of the stack with no layer, for an unknown cause. So the zero of these shifts is unsure by about that much, and those from the blank were mostly more negative than the measured ones.", "threshold_shift_of_all_cells_V": {"mean": -0.372, "standard_error": 0.061, "cells": 125, "mean_from_the_stack_with_no_layer": -0.116}, "r2SCAN": {"vacuum_step_hafnia_less_silica_eV": 0.109, "slab_gap_eV": 0.788, "highest_filled_state_shares": {"O": 0.94, "Si": 0.0, "Hf": 0.06, "Gd": 0.0, "Ce": 0.0}, "lowest_empty_state_shares": {"O": 0.01, "Si": 0.0, "Hf": 0.0, "Gd": 0.0, "Ce": 0.99}, "threshold_shift_V": -1.736, "largest_force_left_eV_per_angstrom": 0.09, "dopants": {"Ce": {"effective_coordination_number": 4.59, "oxygen_bond_angstrom": 2.199, "share_of_its_oxygens_on_Si": 0.41, "share_of_its_oxygens_on_Hf": 0.71}, "Gd": {"effective_coordination_number": 5.42, "oxygen_bond_angstrom": 2.32, "share_of_its_oxygens_on_Si": 0.65, "share_of_its_oxygens_on_Hf": 0.7}}, "Si_O_Si_bridges": 38, "oxygens_on_one_Si": 21, "O_O_bonds": 0}, "structure_from_the_learned_potentials": {"cell_angstrom": [10.5, 10.5, 29.0], "elements": "O O O Si O Si Si Si O O O O O O Si O Si Si O O O O O O Si O Si O O Si Si Si O Si O O O Si Si O O O O O O O O Si O O O Si O Si O O O O O O Si O Si O Si O Si O Si O Si O O O O O O O Hf O O O O O O Hf Hf Hf O Hf O Hf O O Hf O O O O O O O O O O Hf O O Hf O O O O Hf O Hf Hf O O O O Hf O Hf O O Hf O O O Hf Hf O O Hf Hf Hf Hf O Hf Hf O O Hf O O O O O Gd Ce O Ce O Gd O O Gd Gd Ce O O O O Ce O", "tags": "1010001111111110011110001100010101011111001110111010111000000010011100001121121121221222111112221212112112221122111122222121122111112122222122211111111111111111111111", "positions_angstrom": [[3.694, 8.486, 10.227], [4.009, 0.845, 5.654], [2.835, 1.83, 15.121], [4.506, 9.771, 5.769], [3.148, 3.468, 6.122], [2.521, 4.906, 6.718], [2.823, 4.886, 9.577], [9.011, 2.936, 9.21], [4.512, 10.104, 12.207], [9.529, 5.684, 11.384], [1.093, 1.333, 12.682], [5.63, 8.062, 20.271], [1.308, 5.364, 9.864], [9.624, 3.065, 13.114], [7.93, 3.541, 16.488], [4.399, 2.02, 8.014], [7.486, 9.611, 5.961], [3.993, 2.201, 9.589], [7.001, 0.414, 14.065], [3.523, 0.737, 10.11], [7.374, 9.232, 12.264], [7.993, 0.663, 5.819], [10.472, 0.589, 6.204], [8.596, 8.468, 5.546], [4.386, 9.951, 10.619], [5.747, 7.231, 11.333], [9.773, 7.464, 6.102], [3.448, 8.718, 5.058], [9.188, 4.302, 8.232], [0.428, 9.471, 16.343], [3.411, 1.947, 6.717], [6.11, 1.558, 14.903], [0.634, 7.739, 5.213], [10.18, 1.897, 12.083], [2.069, 1.305, 7.375], [2.124, 9.868, 15.953], [1.393, 6.211, 12.33], [7.628, 0.297, 12.536], [0.515, 6.243, 10.961], [7.558, 3.196, 9.824], [2.666, 6.396, 6.01], [0.243, 10.16, 8.599], [8.68, 8.849, 9.645], [2.8, 3.288, 9.807], [9.19, 0.602, 12.303], [9.349, 5.873, 6.029], [5.763, 9.858, 9.708], [1.265, 5.433, 13.774], [0.324, 7.74, 10.266], [8.902, 1.745, 8.098], [5.135, 2.865, 10.516], [9.834, 4.478, 6.743], [3.889, 5.815, 10.37], [6.637, 2.867, 11.103], [9.988, 2.483, 10.493], [1.863, 9.152, 6.898], [10.144, 7.732, 7.679], [6.03, 9.548, 5.188], [9.42, 3.087, 5.938], [0.948, 4.583, 6.892], [9.185, 1.55, 6.497], [3.348, 5.159, 8.075], [4.699, 7.193, 10.108], [7.209, 9.273, 7.523], [2.166, 7.961, 5.784], [6.841, 1.36, 11.633], [10.152, 8.668, 9.023], [7.002, 3.989, 12.205], [1.078, 0.036, 7.26], [4.611, 9.432, 7.367], [5.838, 8.989, 8.321], [5.655, 7.423, 8.71], [4.729, 4.675, 16.484], [2.594, 7.18, 17.765], [1.685, 4.508, 23.89], [7.393, 2.159, 15.773], [10.19, 0.26, 15.665], [4.124, 0.999, 23.94], [8.483, 4.826, 13.231], [8.233, 4.702, 20.086], [1.72, 2.762, 21.933], [9.247, 8.573, 16.678], [1.684, 1.008, 23.886], [6.937, 8.003, 23.89], [8.398, 10.011, 18.565], [5.562, 4.502, 22.416], [0.313, 4.505, 22.414], [8.23, 6.251, 23.514], [0.479, 4.666, 20.283], [6.06, 6.314, 16.392], [8.14, 7.911, 20.114], [2.726, 7.779, 15.776], [4.65, 7.776, 16.487], [4.127, 4.501, 23.94], [5.561, 1.0, 22.417], [9.374, 1.004, 23.942], [5.963, 9.379, 18.069], [1.722, 9.753, 21.932], [2.728, 4.691, 19.008], [9.377, 4.503, 23.94], [0.605, 9.472, 18.033], [0.416, 8.112, 20.248], [9.693, 2.756, 22.124], [2.377, 6.062, 14.784], [6.964, 8.023, 15.394], [8.228, 9.751, 23.516], [9.698, 9.756, 22.126], [4.445, 2.751, 22.127], [7.37, 2.935, 19.824], [5.214, 0.614, 15.882], [6.972, 6.254, 21.931], [9.696, 6.254, 22.121], [9.067, 2.174, 19.239], [4.312, 8.109, 18.59], [5.37, 6.24, 18.42], [7.049, 6.196, 19.748], [8.227, 2.753, 23.517], [4.446, 9.75, 22.124], [6.973, 9.748, 21.933], [6.936, 4.505, 23.887], [1.686, 8.002, 23.884], [1.767, 9.662, 19.777], [1.722, 6.25, 21.928], [3.314, 1.023, 16.999], [0.682, 7.962, 15.624], [4.447, 6.251, 22.124], [0.31, 1.007, 22.417], [7.681, 4.844, 15.409], [3.314, 10.028, 18.503], [5.67, 4.371, 20.187], [9.518, 8.194, 18.736], [4.524, 4.197, 18.466], [9.378, 8.001, 23.936], [6.255, 1.077, 20.218], [0.313, 8.002, 22.412], [5.565, 8.0, 22.417], [2.977, 6.25, 23.512], [2.976, 2.752, 23.515], [4.126, 8.0, 23.94], [1.641, 6.301, 19.549], [2.978, 9.75, 23.514], [6.97, 2.751, 21.934], [6.933, 1.002, 23.887], [6.896, 9.709, 19.849], [7.763, 6.679, 13.038], [1.76, 3.903, 13.858], [5.251, 6.118, 14.378], [5.316, 2.606, 14.034], [7.018, 3.682, 17.834], [3.946, 4.191, 14.548], [7.485, 9.826, 16.542], [1.527, 1.997, 17.378], [5.601, 8.039, 13.59], [3.565, 8.635, 14.092], [2.835, 0.224, 13.628], [9.56, 3.578, 16.594], [0.032, 6.479, 18.22], [9.575, 6.334, 16.272], [0.579, 2.291, 15.284], [7.98, 7.476, 11.088], [0.82, 0.885, 20.264], [2.929, 7.919, 20.094], [4.286, 2.3, 18.103], [7.796, 6.616, 17.722], [0.538, 2.826, 19.233], [10.213, 5.551, 14.265]]}, "structure_after_r2SCAN": {"cell_angstrom": [10.5, 10.5, 29.0], "elements": "O O O Si O Si Si Si O O O O O O Si O Si Si O O O O O O Si O Si O O Si Si Si O Si O O O Si Si O O O O O O O O Si O O O Si O Si O O O O O O Si O Si O Si O Si O Si O Si O O O O O O O Hf O O O O O O Hf Hf Hf O Hf O Hf O O Hf O O O O O O O O O O Hf O O Hf O O O O Hf O Hf Hf O O O O Hf O Hf O O Hf O O O Hf Hf O O Hf Hf Hf Hf O Hf Hf O O Hf O O O O O Gd Ce O Ce O Gd O O Gd Gd Ce O O O O Ce O", "tags": "1010001111111110011110001100010101011111001110111010111000000010011100001121121121221222111112221212112112221122111122222121122111112122222122211111111111111111111111", "positions_angstrom": [[3.738, 8.525, 10.262], [4.009, 0.845, 5.654], [2.909, 2.193, 14.909], [4.506, 9.771, 5.769], [3.148, 3.468, 6.122], [2.521, 4.906, 6.718], [2.831, 4.918, 9.582], [8.955, 2.964, 9.174], [4.654, 10.249, 12.148], [9.57, 5.733, 11.309], [1.118, 1.521, 12.574], [5.652, 8.463, 19.972], [1.34, 5.456, 9.853], [9.579, 3.125, 13.06], [7.932, 3.764, 16.303], [4.399, 2.02, 8.014], [7.486, 9.611, 5.961], [3.967, 2.234, 9.58], [7.083, 0.605, 13.928], [3.5, 0.767, 10.107], [7.375, 9.344, 12.159], [7.993, 0.663, 5.819], [10.472, 0.589, 6.204], [8.596, 8.468, 5.546], [4.422, 10.009, 10.585], [5.792, 7.279, 11.332], [9.773, 7.464, 6.102], [3.448, 8.718, 5.058], [9.188, 4.302, 8.232], [0.479, 9.797, 16.075], [3.411, 1.947, 6.717], [6.14, 1.77, 14.678], [0.634, 7.739, 5.213], [10.174, 1.994, 12.005], [2.069, 1.305, 7.375], [2.183, 10.177, 15.688], [1.386, 6.548, 12.263], [7.683, 0.397, 12.403], [0.525, 6.361, 10.906], [7.462, 3.246, 9.667], [2.666, 6.396, 6.01], [0.243, 10.16, 8.599], [8.63, 8.896, 9.592], [2.764, 3.316, 9.79], [9.255, 0.646, 12.189], [9.349, 5.873, 6.029], [5.775, 9.916, 9.66], [1.31, 5.638, 13.62], [0.296, 7.834, 10.22], [8.902, 1.745, 8.098], [5.088, 2.918, 10.517], [9.834, 4.478, 6.743], [3.916, 5.836, 10.371], [6.623, 2.98, 11.012], [9.93, 2.588, 10.452], [1.863, 9.152, 6.898], [10.144, 7.732, 7.679], [6.03, 9.548, 5.188], [9.42, 3.087, 5.938], [0.948, 4.583, 6.892], [9.185, 1.55, 6.497], [3.348, 5.159, 8.075], [4.731, 7.215, 10.128], [7.209, 9.273, 7.523], [2.166, 7.961, 5.784], [6.93, 1.482, 11.506], [10.108, 8.705, 8.992], [7.056, 4.161, 12.024], [1.078, 0.036, 7.26], [4.611, 9.432, 7.367], [5.838, 8.989, 8.321], [5.655, 7.423, 8.71], [4.76, 4.96, 16.267], [2.623, 7.522, 17.517], [1.72, 4.903, 23.58], [7.37, 2.366, 15.618], [10.217, 0.57, 15.403], [4.159, 1.394, 23.63], [8.502, 4.905, 13.158], [8.265, 5.065, 19.77], [1.755, 3.156, 21.623], [9.308, 8.895, 16.454], [1.719, 1.403, 23.576], [6.972, 8.398, 23.58], [8.44, 10.375, 18.288], [5.597, 4.897, 22.106], [0.348, 4.9, 22.104], [8.265, 6.646, 23.204], [0.522, 5.052, 19.993], [6.067, 6.579, 16.175], [8.158, 8.272, 19.785], [2.704, 8.019, 15.557], [4.675, 8.076, 16.155], [4.162, 4.896, 23.63], [5.596, 1.395, 22.107], [9.41, 1.399, 23.632], [6.019, 9.697, 17.766], [1.757, 10.148, 21.622], [2.748, 5.064, 18.722], [9.412, 4.898, 23.63], [0.679, 9.827, 17.755], [0.476, 8.511, 19.967], [9.728, 3.151, 21.814], [2.322, 6.218, 14.75], [7.02, 8.263, 15.18], [8.263, 10.146, 23.206], [9.733, 10.151, 21.816], [4.48, 3.146, 21.817], [7.396, 3.291, 19.575], [5.165, 0.834, 15.58], [7.007, 6.648, 21.621], [9.731, 6.648, 21.811], [9.064, 2.489, 19.015], [4.35, 8.458, 18.314], [5.363, 6.587, 18.163], [7.079, 6.546, 19.472], [8.262, 3.148, 23.207], [4.482, 10.145, 21.814], [7.008, 10.142, 21.623], [6.971, 4.9, 23.577], [1.721, 8.397, 23.574], [1.834, 10.038, 19.511], [1.758, 6.645, 21.618], [3.338, 1.366, 16.783], [0.695, 8.299, 15.316], [4.482, 6.646, 21.814], [0.346, 1.402, 22.107], [7.68, 5.011, 15.177], [3.383, 10.375, 18.241], [5.704, 4.754, 19.919], [9.598, 8.587, 18.499], [4.539, 4.54, 18.239], [9.413, 8.396, 23.626], [6.281, 1.442, 19.909], [0.349, 8.397, 22.102], [5.6, 8.395, 22.107], [3.013, 6.645, 23.202], [3.012, 3.147, 23.205], [4.162, 8.395, 23.63], [1.678, 6.661, 19.298], [3.013, 10.144, 23.204], [7.005, 3.146, 21.624], [6.969, 1.397, 23.577], [6.928, 10.078, 19.561], [7.909, 6.812, 13.004], [1.868, 4.148, 13.452], [5.291, 6.334, 14.154], [5.417, 2.804, 13.738], [6.987, 3.968, 17.607], [3.997, 4.37, 14.318], [7.543, 10.117, 16.282], [1.57, 2.304, 17.139], [5.54, 8.294, 13.493], [3.46, 8.769, 13.815], [2.89, 0.474, 13.489], [9.553, 3.789, 16.428], [0.055, 6.857, 17.968], [9.563, 6.666, 16.025], [0.592, 2.603, 15.056], [8.027, 7.539, 11.088], [0.865, 1.254, 19.951], [2.977, 8.293, 19.804], [4.308, 2.647, 17.844], [7.767, 6.86, 17.42], [0.53, 3.182, 18.961], [10.263, 5.589, 14.132]]}, "run_times": ["melt and quench of 2 cells with the learned potential PET-MAD, 64 runs (166 atoms): 2,301 to 6,951 s each on 4 vCPUs (AMD EPYC, Intel Xeon).", "r²SCAN relaxation in VASP, 128 runs (166 atoms): 1,410 to 22,341 s each on 16 vCPUs (AMD EPYC, Intel Xeon).", "HSE06 single point in VASP, 4 runs (166 atoms): 1,555 to 2,785 s each on 16 vCPUs (AMD EPYC, Intel Xeon)."]}